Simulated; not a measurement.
{"formula": "Pt2SnS6", "space_group": "C2/m", "property": "point defect", "of": {"defect": "Sn on Pt's site"}, "method": {"name": "HSE06 supercell at one k-point, with the atoms held where r²SCAN+rVV10 left them after a search in PBEsol, and corrected for its size", "program": "VASP 6.6.1, with our DFT code for the band gap and the permittivities, and pydefect 0.10.1 for the correction"}, "notes": ["Charges from +2 to −2 were calculated, in a supercell of 54 atoms whose images lie 10.7 Å apart. There, at one mean-value k-point, away from Γ, VASP relaxed 15 defect structures with PBEsol, and then, with r²SCAN+rVV10, the best at each charge that the defect held. A relaxation stops, often at its first step in the second functional, once it is predicted to gain under 4 meV more in the first or 8 meV in the second, and that gain is counted. One that runs out of steps may have up to 50 meV left. The size correction (after Kumagai and Oba) uses a static permittivity of 6.4 to 16.0 by axis.", "An electron that might trap itself beside it wasn't sought. Only the nearest neighbours are listed, so longer bonds may be left out.", "The remaining notes are on the crystal's structure and ground state.", "The gap in r²SCAN+rVV10 is typically 20 to 30% too narrow, by our tests."], "structure": {"cell": {"a": 11.417, "b": 3.579, "c": 9.937, "beta": 113.78}, "sites": [["Pt", "4i", 0.3312, 0, 0.6641], ["Sn", "2a", 0, 0, 0], ["S", "4i", 0.0165, 0, 0.2647], ["S", "4i", 0.3206, 0, 0.42], ["S", "4i", 0.3257, 0, 0.9016]], "relaxed_in": "r²SCAN+rVV10", "starting_structure": "a calculated one from the Alexandria database"}, "values": {"host_band_gap_eV": 1.93, "stable_charges": [0], "transition_levels": []}, "ground_state": {"method": "r²SCAN+rVV10", "program": "our DFT code", "energy_above_hull_meV_per_atom": 0, "magnetic_order": "none"}, "notes_on_the_results": {"notes": ["VASP then ran HSE06 on one of the defect's structures and on the perfect cell, with the atoms held. Those are the states that were stable in r²SCAN or might become so, and the hybrid hasn't tested any other charge. The valence-band top is the perfect cell's highest level, moved by r²SCAN's step from its k-point to the true top, and the gap of 1.9 eV is HSE06's by our DFT code. These values leave out spin–orbit coupling, which widens the ground state's gap by 0.02 eV.", "The defect is neutral at every Fermi level, with no level found in the gap. No positive state was found to be stable in the gap. No negative state was found to be stable in the gap.", "Counting from the valence-band top, the study from r²SCAN+rVV10's energies, in the same gap, has no level in the gap.", "At a charge of 0, it has 6 S at 2.53 to 2.56 Å, where Pt had 6 S at 2.39 Å."], "on_the_method": {"known_error": "This sort of defect wasn't checked systematically, but donors' levels deeper than 0.1 eV were 0.3 eV from measured ones on average, and anion vacancies' 0.5 eV."}}, "run_times": {"this_property": ["Our DFT code, r²SCAN single point, 2 runs (9 atoms): 9 s (54 k-points) and 17 s (240 k-points) on 4 vCPUs (AMD EPYC).", "Our DFT code, r²SCAN single point with band energies, 4 runs (9 atoms, 54 k-points): from 10 s (bands at 15 k-points) to 17 s (bands at 103 k-points) on 4 vCPUs (AMD EPYC), summing to 50 s.", "Our DFT code, HSE06 single point with band energies (9 atoms, 120 k-points, bands at 8 k-points): 2.9 min on 16 vCPUs (Intel Xeon).", "Our DFT code, r²SCAN single point with band energies (9 atoms, 135 k-points, bands at 4 k-points): 14 s on 4 vCPUs (Intel Xeon).", "Our DFT code, r²SCAN DFPT Γ-point phonons, permittivity and Born charges with their ground state (9 atoms, 120 k-points, further k-points of its own for the field's response): 1.8 min on 16 vCPUs (Intel Xeon).", "pydefect, finite-size charge corrections, 13 runs: 2 to 4 s each on 4 vCPUs (Intel Xeon), summing to 33 s.", "Its runs, timed or not, include those on the perfect crystal, and the semilocal search for the defect's structures."]}}